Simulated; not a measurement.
{"material": "amorphous CaMgO₂ on monolayer MoS₂", "family": "amorphous insulators on monolayer channels", "design": {"channel": "MoS2", "host": "Ca", "guest": "Mg", "share": 0.5, "nitrogen": 0}, "what": "one cell of amorphous CaMgO₂", "formula": "Ca30Mg30O60", "method": "Quenched from the melt with the learned potential PET-MAD, which also gave the vibrations, and relaxed with its cell in r²SCAN (our DFT code). The gap with vibrations is from one snapshot, so its difference from the gap at rest is noisy. A gap is at Γ. It passes over one filled level for every 20 anions, and up to as many empty ones that are spread over fewer than ten atoms. The optical permittivity is from r²SCAN in VASP.", "check_against_measurements": {"summary": "This method failed its check, against 20 barriers for holes by photoemission on MoS₂ and WS₂ of one or more layers. A change of insulator was 1.31 eV off (root mean square), where 0.5 was allowed and predicting no change gives 1.28. The values were 1.0 eV off, and the worst, one each of TiO₂ and ZnO, 2.5 eV. Three changes of channel on silica were 0.95 eV off, against 0.57. Six conduction edges by internal photoemission were from 0.4 eV too low to 1.4 eV too high. These figures are from before hydrogen was tethered to the anions in the melt. The channel's gap, which the barrier for electrons subtracts, is unchecked, as are the density, the permittivity and the bonds.", "properties": {}}, "caveats": ["By our own rule, a cell is partly crystallised if its cations' strongest Bragg peak is over half a perfect crystal's. Glassy ones have 0.15 to 0.4 of it, and some lie between.", "The hybrid's gaps of these glasses can miss those of real films by about 2 eV either way. Silica's is 9.9 eV against a measured 8.9 (Afanas'ev and Stesmans, 2000)."], "quench_ps": 14.1, "partly_crystallised": false, "density_g_cm3": 2.814, "optical_permittivity_zz": 3.096, "gap_ev": {"r2scan": 2.915, "hse06": 3.889, "dielectric_dependent_pbe0": 5.253, "dielectric_dependent_pbe0_with_vibrations": 5.068}, "cations": {"Ca": {"anions_around": 5.167, "median_bond_angstrom": 2.356}, "Mg": {"anions_around": 4.233, "median_bond_angstrom": 1.998}}, "largest_force_left_ev_angstrom": 0.023, "structure_from_learned_potential": {"lattice_angstrom": [[11.971, 0.0, 0.0], [0.0, 11.971, 0.0], [0.0, 0.0, 11.971]], "sites_fractional": [["O", 0.6817, 0.8792, 0.4039], ["Ca", 0.4617, 0.5472, 0.3489], ["O", 0.0252, 0.5196, 0.3779], ["O", 0.9354, 0.7811, 0.2649], ["Ca", 0.3591, 0.0512, 0.3472], ["O", 0.4911, 0.7349, 0.3291], ["Ca", 0.0061, 0.7513, 0.591], ["Mg", 0.6178, 0.5887, 0.7909], ["O", 0.2696, 0.1361, 0.4906], ["Ca", 0.4782, 0.781, 0.0387], ["Mg", 0.7469, 0.6043, 0.5583], ["O", 0.6069, 0.5537, 0.477], ["O", 0.1071, 0.9845, 0.1784], ["Mg", 0.8517, 0.8943, 0.3665], ["O", 0.3771, 0.7817, 0.8698], ["O", 0.4728, 0.5435, 0.7047], ["O", 0.0593, 0.0837, 0.735], ["O", 0.0154, 0.5382, 0.0963], ["Ca", 0.5459, 0.4693, 0.051], ["Ca", 0.1766, 0.1511, 0.1114], ["O", 0.8683, 0.3037, 0.9943], ["O", 0.7451, 0.1266, 0.8656], ["O", 0.4454, 0.303, 0.5603], ["O", 0.9705, 0.9083, 0.4792], ["O", 0.2994, 0.1306, 0.7462], ["Ca", 0.3843, 0.9901, 0.8856], ["Mg", 0.7114, 0.6716, 0.0195], ["Mg", 0.306, 0.7663, 0.5104], ["Ca", 0.6938, 0.3148, 0.8956], ["Ca", 0.1775, 0.3948, 0.0021], ["Mg", 0.4376, 0.2651, 0.0147], ["Ca", 0.1742, 0.2116, 0.6307], ["O", 0.5631, 0.6349, 0.9382], ["Ca", 0.0022, 0.4072, 0.2354], ["Mg", 0.6504, 0.9269, 0.1465], ["Mg", 0.4412, 0.0257, 0.1185], ["O", 0.5, 0.3507, 0.8896], ["Ca", 0.7918, 0.2454, 0.599], ["O", 0.9481, 0.2342, 0.4936], ["Mg", 0.5055, 0.6545, 0.5784], ["O", 0.6791, 0.2259, 0.4215], ["O", 0.9655, 0.5752, 0.6355], ["O", 0.8283, 0.3172, 0.2542], ["Mg", 0.6362, 0.0835, 0.9814], ["O", 0.073, 0.7702, 0.7838], ["Mg", 0.3436, 0.2705, 0.4316], ["O", 0.1997, 0.9528, 0.9077], ["Ca", 0.5441, 0.8355, 0.7605], ["O", 0.6528, 0.6916, 0.6664], ["Ca", 0.3768, 0.0124, 0.6059], ["Ca", 0.7192, 0.4225, 0.3934], ["Mg", 0.798, 0.9595, 0.9005], ["O", 0.5111, 0.0419, 0.4699], ["Mg", 0.0576, 0.9334, 0.8216], ["O", 0.6065, 0.2264, 0.0623], ["Ca", 0.9473, 0.1691, 0.8849], ["Ca", 0.5646, 0.2415, 0.2481], ["O", 0.3605, 0.6157, 0.4992], ["Mg", 0.3501, 0.784, 0.2637], ["O", 0.1643, 0.4035, 0.6415], ["O", 0.8314, 0.7172, 0.4834], ["O", 0.5376, 0.9569, 0.0047], ["Ca", 0.7488, 0.861, 0.5906], ["Mg", 0.1841, 0.1111, 0.8528], ["O", 0.1489, 0.7359, 0.481], ["O", 0.7172, 0.9038, 0.774], ["O", 0.557, 0.0364, 0.2358], ["Mg", 0.9886, 0.6968, 0.9193], ["Mg", 0.9088, 0.6576, 0.1525], ["O", 0.3826, 0.222, 0.2767], ["Ca", 0.999, 0.424, 0.5306], ["Ca", 0.1075, 0.8722, 0.3518], ["Ca", 0.9435, 0.9038, 0.1001], ["O", 0.5084, 0.0294, 0.7463], ["O", 0.596, 0.4366, 0.2386], ["O", 0.7147, 0.4634, 0.7807], ["O", 0.3157, 0.8806, 0.3936], ["Mg", 0.5103, 0.8676, 0.4328], ["O", 0.6444, 0.7656, 0.1347], ["O", 0.2537, 0.6596, 0.2179], ["Ca", 0.6745, 0.7078, 0.3127], ["Mg", 0.2112, 0.774, 0.8832], ["O", 0.7941, 0.4374, 0.567], ["Ca", 0.1071, 0.5514, 0.7534], ["Mg", 0.1606, 0.632, 0.0864], ["O", 0.7784, 0.0562, 0.5964], ["O", 0.3489, 0.8907, 0.1379], ["Mg", 0.303, 0.3581, 0.2258], ["Mg", 0.8602, 0.5074, 0.7345], ["O", 0.3543, 0.1263, 0.0228], ["O", 0.9524, 0.9842, 0.928], ["O", 0.9574, 0.539, 0.8613], ["O", 0.3109, 0.4217, 0.3789], ["O", 0.121, 0.2241, 0.9451], ["O", 0.7631, 0.0017, 0.06], ["O", 0.6276, 0.2303, 0.6772], ["O", 0.2118, 0.5815, 0.9213], ["Ca", 0.335, 0.4582, 0.5847], ["Ca", 0.8057, 0.1772, 0.1231], ["Ca", 0.9621, 0.0601, 0.5706], ["Mg", 0.9219, 0.6449, 0.3712], ["O", 0.7408, 0.507, 0.0341], ["Mg", 0.1968, 0.9002, 0.0736], ["O", 0.4506, 0.8199, 0.586], ["O", 0.8146, 0.5703, 0.2666], ["O", 0.1083, 0.771, 0.0218], ["O", 0.8157, 0.0522, 0.3024], ["O", 0.3676, 0.4004, 0.0807], ["Ca", 0.3898, 0.5826, 0.8666], ["Ca", 0.1988, 0.582, 0.3808], ["O", 0.1536, 0.3237, 0.1742], ["Mg", 0.8441, 0.1974, 0.3686], ["Ca", 0.5988, 0.4153, 0.6342], ["Mg", 0.5613, 0.1859, 0.5306], ["Ca", 0.4549, 0.229, 0.7527], ["Mg", 0.8966, 0.4651, 0.9883], ["Mg", 0.659, 0.0406, 0.3743], ["Mg", 0.7513, 0.4469, 0.1795], ["Mg", 0.673, 0.0649, 0.728], ["O", 0.8625, 0.735, 0.0145]]}, "structure_after_r2scan": {"lattice_angstrom": [[11.945, -0.073, -0.282], [-0.073, 11.744, -0.07], [-0.282, -0.07, 12.17]], "sites_fractional": [["O", 0.6792, 0.8786, 0.4067], ["Ca", 0.4603, 0.545, 0.3477], ["O", 0.0238, 0.5162, 0.3816], ["O", 0.9424, 0.7847, 0.2678], ["Ca", 0.3455, 0.0461, 0.3375], ["O", 0.4914, 0.7321, 0.323], ["Ca", 0.0105, 0.7557, 0.5911], ["Mg", 0.6202, 0.5849, 0.7913], ["O", 0.2632, 0.1319, 0.4834], ["Ca", 0.4759, 0.7795, 0.0347], ["Mg", 0.7593, 0.605, 0.5577], ["O", 0.6125, 0.5546, 0.4731], ["O", 0.1188, 0.99, 0.1827], ["Mg", 0.8522, 0.8906, 0.3751], ["O", 0.3745, 0.781, 0.8637], ["O", 0.4754, 0.543, 0.7001], ["O", 0.0552, 0.0851, 0.7415], ["O", 0.0156, 0.5424, 0.0989], ["Ca", 0.5407, 0.474, 0.0556], ["Ca", 0.1834, 0.1563, 0.1077], ["O", 0.8739, 0.3044, 0.0084], ["O", 0.7423, 0.1301, 0.8701], ["O", 0.4439, 0.3015, 0.5553], ["O", 0.9799, 0.9121, 0.4813], ["O", 0.2975, 0.1322, 0.741], ["Ca", 0.3827, 0.9894, 0.8782], ["Mg", 0.7101, 0.6718, 0.0204], ["Mg", 0.3111, 0.7635, 0.5087], ["Ca", 0.6926, 0.3211, 0.9063], ["Ca", 0.172, 0.4017, 0.0043], ["Mg", 0.4342, 0.2673, 0.0084], ["Ca", 0.1695, 0.2093, 0.6229], ["O", 0.5632, 0.6366, 0.9325], ["Ca", 0.0013, 0.4068, 0.2332], ["Mg", 0.6548, 0.927, 0.1465], ["Mg", 0.4433, 0.0247, 0.1135], ["O", 0.4937, 0.3577, 0.8893], ["Ca", 0.7924, 0.2433, 0.6045], ["O", 0.9489, 0.2323, 0.5042], ["Mg", 0.5136, 0.6522, 0.575], ["O", 0.6796, 0.2236, 0.4222], ["O", 0.9558, 0.5806, 0.6381], ["O", 0.8279, 0.3162, 0.2612], ["Mg", 0.6353, 0.0841, 0.9806], ["O", 0.0683, 0.7697, 0.7874], ["Mg", 0.3397, 0.2663, 0.4265], ["O", 0.2008, 0.9561, 0.91], ["Ca", 0.5416, 0.8321, 0.7631], ["O", 0.6635, 0.683, 0.6674], ["Ca", 0.3793, 0.0142, 0.5976], ["Ca", 0.7211, 0.4203, 0.3928], ["Mg", 0.7972, 0.9592, 0.9047], ["O", 0.5058, 0.0419, 0.4607], ["Mg", 0.0551, 0.9356, 0.829], ["O", 0.6044, 0.2292, 0.0614], ["Ca", 0.9471, 0.1722, 0.8921], ["Ca", 0.5602, 0.2396, 0.2441], ["O", 0.3665, 0.6136, 0.4939], ["Mg", 0.3491, 0.7797, 0.2589], ["O", 0.1639, 0.4077, 0.6427], ["O", 0.8343, 0.7214, 0.477], ["O", 0.5357, 0.9554, 0.0014], ["Ca", 0.7375, 0.8588, 0.5937], ["Mg", 0.1882, 0.1184, 0.8511], ["O", 0.1511, 0.7334, 0.4856], ["O", 0.7136, 0.9028, 0.7772], ["O", 0.5629, 0.0389, 0.2295], ["Mg", 0.9855, 0.6998, 0.9215], ["Mg", 0.9097, 0.6602, 0.1547], ["O", 0.3772, 0.2188, 0.2728], ["Ca", 0.9967, 0.4262, 0.5336], ["Ca", 0.109, 0.8773, 0.3572], ["Ca", 0.9472, 0.9073, 0.1053], ["O", 0.5062, 0.029, 0.7454], ["O", 0.5966, 0.4381, 0.2383], ["O", 0.7164, 0.4571, 0.7834], ["O", 0.3163, 0.8732, 0.39], ["Mg", 0.5086, 0.8666, 0.4279], ["O", 0.6444, 0.7624, 0.1352], ["O", 0.2568, 0.6476, 0.2188], ["Ca", 0.6731, 0.7041, 0.313], ["Mg", 0.2108, 0.7714, 0.8874], ["O", 0.794, 0.4339, 0.5704], ["Ca", 0.1032, 0.5558, 0.7569], ["Mg", 0.161, 0.6348, 0.087], ["O", 0.7756, 0.0511, 0.6035], ["O", 0.3509, 0.8878, 0.1365], ["Mg", 0.3019, 0.3604, 0.2238], ["Mg", 0.8569, 0.5084, 0.7367], ["O", 0.354, 0.1251, 0.0177], ["O", 0.9535, 0.985, 0.9348], ["O", 0.958, 0.536, 0.8643], ["O", 0.3074, 0.4193, 0.377], ["O", 0.1241, 0.2301, 0.9431], ["O", 0.7644, 0.001, 0.0606], ["O", 0.6269, 0.228, 0.6724], ["O", 0.2141, 0.5866, 0.9233], ["Ca", 0.3334, 0.458, 0.5803], ["Ca", 0.807, 0.177, 0.1293], ["Ca", 0.9571, 0.0572, 0.5805], ["Mg", 0.9257, 0.6468, 0.3705], ["O", 0.7375, 0.5029, 0.0345], ["Mg", 0.1983, 0.9068, 0.0719], ["O", 0.4605, 0.8199, 0.5821], ["O", 0.8173, 0.5728, 0.263], ["O", 0.1083, 0.7743, 0.023], ["O", 0.816, 0.0481, 0.3066], ["O", 0.3665, 0.3988, 0.0824], ["Ca", 0.3902, 0.5743, 0.8579], ["Ca", 0.1985, 0.5793, 0.3788], ["O", 0.1506, 0.3275, 0.1719], ["Mg", 0.8458, 0.1956, 0.3748], ["Ca", 0.6031, 0.4166, 0.628], ["Mg", 0.561, 0.1854, 0.5252], ["Ca", 0.4565, 0.2322, 0.7471], ["Mg", 0.8958, 0.4688, 0.9916], ["Mg", 0.658, 0.0403, 0.3717], ["Mg", 0.7503, 0.4452, 0.1801], ["Mg", 0.671, 0.066, 0.7307], ["O", 0.862, 0.7353, 0.016]]}, "run_times": ["r²SCAN and HSE06 on the channel in our DFT code, 2 runs (3 to 12 atoms): 8 to 30 s each on 16 vCPUs (AMD EPYC, Intel Xeon).", "melt, quench and vibrations of the glass with PET-MAD, 6 runs (120 atoms): 2,224 to 3,639 s each on 4 vCPUs (AMD EPYC).", "r²SCAN relaxation of the glass in our DFT code, 6 runs (120 atoms): 100 to 439 s each on 16 vCPUs (AMD EPYC, Intel Xeon).", "levels of the glass in our DFT code, once with HSE06 and twice with dielectric-dependent PBE0, 6 runs (120 atoms): 294 to 620 s each on 16 vCPUs (AMD EPYC).", "melt and quench of the film with PET-MAD, 16 runs (144 atoms): 1,894 to 3,994 s each on 4 vCPUs (AMD EPYC).", "relaxation of the sheet on the film with PET-MAD and D3, 16 runs (180 atoms): 524 to 746 s each on 4 vCPUs (AMD EPYC).", "r²SCAN+rVV10 relaxation of the stack in our DFT code, 16 runs (180 atoms): 77 to 166 s each on 16 vCPUs (AMD EPYC)."]}